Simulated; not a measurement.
{"formula": "Sr4ZrN4", "space_group": "P-1", "property": "lattice thermal conductivity", "of": {"temperature_K": 600}, "method": {"name": "the phonons' Boltzmann equation with three-phonon, four-phonon and isotope scattering, and wave-like tunnelling between branches, on forces from r²SCAN", "program": "The DFT code, phono3py 4.13 and FourPhonon 1.3, with our own scripts for the force constants", "known_error": "In our test of r²SCAN near 300 K on 7 crystals with such strongly damped phonons, it was typically a factor of 1.4 from the measured value, and mostly too low."}, "notes": ["The crystal is taken as perfectly ordered, and any mixing of its elements on one kind of site, as in a solid solution, would usually lower the conductivity, and greatly if their masses differ widely.", "The conductivity is a mean over directions, for the perfect lattice as it is at 0 K, whether or not that survives to this temperature.", "The force constants were fitted to the forces in 142 randomly displaced supercells, with Born charges found by perturbation theory with r²SCAN.", "The strongest bonds set the cubic forces' share, which says little of a loosely held atom.", "The carriers' medians are weighted by the heat that each mode carries, and that of the free path needn't be the product of the other two. These medians follow whichever modes still carry the heat, so more scattering can raise them.", "Branches are counted from the lowest at each wavevector.", "The phonons' mesh has 405 wavevectors, and a listed mode's share of the heat is that of all its equivalent wavevectors together. The modes nearest Γ also stand for the longer waves that the mesh misses, so their shares, and those of the lowest frequencies, depend on the mesh.", "Tunnelling between branches is in the conductivity, and is left out of the shares of the heat and of the medians.", "An element's sites are numbered in the order in which the structure lists them.", "Wavevectors q are in the reciprocal axes of the conventional cell.", "The remaining notes are on the crystal's structure and ground state.", "The gap in r²SCAN is typically 20 to 30% too narrow, by our tests."], "caution": "Some of these results are doubtful; see the notes after them.", "structure": {"cell": {"a": 6.48, "b": 6.47, "c": 9.686, "alpha": 79.84, "beta": 71.52, "gamma": 67.68}, "sites": [["Sr", "2i", 0.0199, 0.2693, 0.4283], ["Sr", "2i", 0.0934, 0.7552, 0.1794], ["Sr", "2i", 0.2624, 0.2518, 0.0181], ["Sr", "2i", 0.4546, 0.2338, 0.6059], ["Zr", "2i", 0.3481, 0.7156, 0.7595], ["N", "2i", 0.1391, 0.516, 0.804], ["N", "2i", 0.2037, 0.9718, 0.6159], ["N", "2i", 0.3235, 0.4826, 0.3692], ["N", "2i", 0.3399, 0.8691, 0.9347]], "relaxed_in": "r²SCAN", "starting_structure": "a calculated one from the Materials Project"}, "values": {"conductivity_W_per_m_K": 1.7, "conductivity_by_axis_W_per_m_K": {"a": 1.6, "b": 1.6, "c": 1.7}, "principal_conductivities_W_per_m_K": [1.5, 1.7, 1.8], "isotopically_pure_conductivity_W_per_m_K": 1.7, "conductivity_in_100_nm_grains_W_per_m_K": 1.4, "conductivity_by_axis_within_one_100_nm_grain_W_per_m_K": {"a": 1.4, "b": 1.4, "c": 1.4}, "frequency_below_which_heat_is_carried_in_100_nm_grains_cm-1": {"50%": 55, "90%": 190}, "percent_of_heat_by_the_lowest_three_branches_in_100_nm_grains": 59, "lattice_thermal_diffusivity_mm2_per_s": 0.82, "isochoric_heat_capacity_MJ_per_m3_K": 2.01, "heat_carriers": {"median_free_path_nm": 12, "median_speed_km_per_s": 2.6, "median_lifetime_ps": 4.0, "percent_of_heat_capacity_that_carries_half_the_heat": 0.68}, "frequency_below_which_heat_is_carried_cm-1": {"50%": 45, "90%": 162}, "percent_of_heat_by_frequency_cm-1": {"0 to 50": 55, "50 to 100": 25, "100 to 150": 9, "150 to 200": 4, "200 to 250": 1, "250 to 300": 1, "300 to 350": 1, "over 350": 5}, "percent_of_heat_by_branch": {"1": 19, "2": 35, "3": 12, "4": 6, "5": 3, "6": 3, "7 to 54": 23}, "modes_that_carry_the_most_heat": [{"branch": 2, "at": "q = (0, 0, 1/5)", "equivalent_wavevectors": 2, "frequency_cm-1": 20, "speed_km_per_s": 2.9, "lifetime_ps": 46, "percent_of_heat": 3.8}, {"branch": 1, "at": "q = (1/9, 0, 0)", "equivalent_wavevectors": 2, "frequency_cm-1": 18, "speed_km_per_s": 3.3, "lifetime_ps": 30, "percent_of_heat": 2.7}, {"branch": 1, "at": "q = (1/9, 1/9, 0)", "equivalent_wavevectors": 2, "frequency_cm-1": 20, "speed_km_per_s": 2.8, "lifetime_ps": 36, "percent_of_heat": 2.4}, {"branch": 2, "at": "q = (1/9, 0, 1/5)", "equivalent_wavevectors": 2, "frequency_cm-1": 23, "speed_km_per_s": 2.8, "lifetime_ps": 31, "percent_of_heat": 2.2}, {"branch": 3, "at": "q = (0, 0, 1/5)", "equivalent_wavevectors": 2, "frequency_cm-1": 36, "speed_km_per_s": 4.9, "lifetime_ps": 8.2, "percent_of_heat": 2.0}, {"branch": 2, "at": "q = (1/9, 0, 0)", "equivalent_wavevectors": 2, "frequency_cm-1": 19, "speed_km_per_s": 3.0, "lifetime_ps": 25, "percent_of_heat": 1.9}, {"branch": 2, "at": "q = (1/9, 1/9, 0)", "equivalent_wavevectors": 2, "frequency_cm-1": 21, "speed_km_per_s": 3.1, "lifetime_ps": 22, "percent_of_heat": 1.8}, {"branch": 3, "at": "q = (0, 1/9, 0)", "equivalent_wavevectors": 2, "frequency_cm-1": 34, "speed_km_per_s": 5.4, "lifetime_ps": 7.1, "percent_of_heat": 1.7}], "heat_capacity_weighted_anharmonic_linewidth_percent_of_frequency": 6.6, "cubic_forces_at_classical_thermal_displacements_percent_of_harmonic": 22, "four_phonon_percent_of_heat_carrying_phonons_scattering": 15, "tunnelling_percent_of_conductivity": 31}, "ground_state": {"method": "r²SCAN", "program": "dft", "energy_above_hull_meV_per_atom": 0, "magnetic_order": "none"}, "notes_on_the_results": {"notes": ["The direction of the lowest principal value lies 41° from b.", "The conductivity would be 15% higher without four-phonon scattering, and unchanged in the relaxation-time approximation.", "Our own correction for the longest sound waves, which phono3py's mesh samples poorly, gives 10% of the conductivity.", "The grains' walls are taken to scatter every phonon. The conductivity in grains includes 0.51 W/(m K) of tunnelling, which was calculated again with the walls' scattering added to the modes' widths. The values by axis within one grain include tunnelling.", "Tunnelling isn't calculated again for the mean values without four-phonon scattering and with one isotope of each element, but is held at 0.51 W/(m K).", "By the fitted force constants, the lowest optical mode at Γ is 49 cm⁻¹, with 91% of its kinetic energy on Sr (60% on Sr2 and 26% on Sr3); and the lowest mode of the waves that double the cell, at q = (0, 0, 1/2), is 28 cm⁻¹, with 83% of its kinetic energy on Sr (37% on Sr2 and 21% on Sr4). Under 40 cm⁻¹ the fit can be off by tens of cm⁻¹, and can hide a weak instability. A mode can be low because its atoms are heavy, so these shares needn't show which atom is held most loosely.", "At 600 K its phonons are strongly damped. Heat then also shifts their frequencies, which is left out, and can change the value by a third or more.", "A separate calculation of its harmonic spectrum, by frozen waves, found no imaginary mode at its own wavevectors."]}, "run_times": {"this_property": ["Drawing of randomly displaced supercells: 5 s on 4 vCPUs (Intel Xeon).", "r²SCAN single point, 146 runs: from 6 s (54 atoms, 6 k-points) to 54 s (90 atoms, 4 k-points) on 16 vCPUs, summing to 40 min.", "r²SCAN DFPT permittivity and Born charges with their ground state (18 atoms, 75 k-points, further k-points of its own for the field's response): 78 s on 16 vCPUs (AMD EPYC).", "phono3py and FourPhonon, phonon Boltzmann transport with three-phonon scattering and randomly sampled four-phonon processes, after a fit of force constants to given forces (18 atoms, 405 three-phonon q-points): 14 min on 16 vCPUs (AMD EPYC).", "Together these used 15 vCPU-hours."]}}